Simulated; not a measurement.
{"formula": "GdFeO3", "space_group": "Pnma", "property": "the thermal expansion, the Grüneisen parameter, and the volume and bulk modulus when warm", "method": {"name": "quasi-harmonic phonons, starting from the crystal as relaxed in r²SCAN+U (U = 2.5 eV on Fe)", "program": "The DFT code; the learned potential PET-OMat", "settings": {"functional": "PBEsol", "axes": false}, "run_in": "PBEsol", "by_quantity": ["bulk modulus: PBEsol, Reuss's bound at 300 K, on the crystal relaxed again in that", "Grüneisen parameter: PBEsol, quasi-harmonic to first order, at 300 K, on the crystal relaxed again in that", "heat capacity: PBEsol, quasi-harmonic to first order, at constant pressure, with the electrons' part, if any, at 300 K, on the crystal relaxed again in that", "linear thermal expansion: PBEsol, quasi-harmonic to first order, at 300 K, on the crystal relaxed again in that; a mean over directions", "mean linear thermal expansion: PBEsol, quasi-harmonic to first order, on the crystal relaxed again in that; a mean over directions"], "in_general": "Phonons at a few wavevectors are calculated with the crystal pulled and pushed, after relaxing it in the chosen functional. Grüneisen's relation gives the expansion, at the volume of 0 K. Further anharmonicity and magnetic disorder are left out. For 50 simple crystals at 300 K, PBEsol and r²SCAN were typically 5–10% off measurement, and one time in ten a quarter off (Adachi, 2009; Corruccini and Gniewek, 1961; others). The DFT code gives the forces and stresses. Our own scripts take the compliance and the phonons by finite differences, and sum over the modes. Learned potentials, on structures that they relaxed, usually guide the choice of wavevectors and swelling.", "caveats": ["Learned potentials only chose its wavevectors and screened its stability.", "This first-order formula was chosen here over the full quasi-harmonic one because it matched measured expansions better, and this crystal may have been among those compared."]}, "structure": {"cell": {"a": 5.619, "b": 7.684, "c": 5.348}, "sites": [["Gd", "4c", 0.0638, 0.25, 0.4832], ["Fe", "4a", 0, 0, 0], ["O", "4c", 0.4653, 0.25, 0.604], ["O", "8d", 0.1988, 0.554, 0.6968]], "relaxed_in": "r²SCAN+U (U = 2.5 eV on Fe)", "starting_structure": "a measured one from the Crystallography Open Database"}, "values": {"mean_linear_thermal_expansion_at_300_K_by_PBEsol_in_10⁻⁶/K": 9.5, "mean_linear_thermal_expansion_from_300_to_1000_K_by_PBEsol_in_10⁻⁶/K": 10.7, "mean_Grüneisen_parameter_at_300_K_by_PBEsol": 1.65, "thermal_pressure_coefficient_at_300_K_by_PBEsol_in_MPa/K": 5.04, "Reuss_bulk_modulus_at_300_K_by_PBEsol_in_GPa": "172.6 (and 179.9 at 0 K without vibrations)", "heat_capacity_at_constant_pressure_at_300_K_by_PBEsol_in_J/(K·mol_of_atoms)": 21.0, "volume_at_300_K_with_vibrations_by_PBEsol_in_Å³_per_atom": "11.33 (and 11.20 without them)", "mean_linear_thermal_expansion_at_300_K_in_the_full_quasi-harmonic_approximation_by_PBEsol_in_10⁻⁶/K": 10.0, "share_of_the_positive_part_of_the_expansion_at_300_K_that_modes_with_a_negative_Grüneisen_parameter_cancel_by_PBEsol_in_%": 0}, "notes_on_the_results": {"notes": ["Thermal expansion, quasi-harmonic to first order, in the DFT code with PBEsol, after relaxing the crystal again in that method, to 11.20 Å³ per atom. Its largest moment there is 6.77 μB, where r²SCAN+U gave 6.85. The phonons are frozen waves at one special wavevector, in a supercell of 40 atoms, with the crystal pulled and pushed by up to 0.8%. The wavevectors were chosen by the learned potential PET-OMat, which gives 8.7 × 10⁻⁶/K for the mean coefficient, on a structure that the potential relaxed and DFT didn't. In our tests such a set typically missed a denser one's mean coefficient by 1%, and one time in ten by 4%.", "At 300 K the mean linear coefficient is 9.5 × 10⁻⁶/K. The mean coefficient is 4.6 at 100 K, 8.0 at 200 K, 10.3 at 400 K, 10.6 at 500 K, 11.0 at 700 K, 11.2 at 1000 K and 11.2 at 1300 K, and averages 10.7 from 300 to 1000 K. The modes and the stiffness are kept as at 0 K, so a real crystal's coefficient usually rises further when hot.", "At 300 K the coefficient is the mean Grüneisen parameter, 1.65, times the heat capacity, 3.05 J/(K cm³), over three times the bulk modulus, 175.8 GPa by Reuss's bound, all at the volume that zero-point motion gives at 0 K. The first two multiply to the thermal pressure coefficient, by which the pressure rises at fixed volume: 5.04 MPa/K. The full quasi-harmonic approximation, which lets the crystal soften as it swells and here, as a simplification, takes each frequency as a straight line in the strain, gives 10.0 × 10⁻⁶/K, and in insulators tends to overshoot.", "The lowest third of the modes, at 133 cm⁻¹ on average and with 54% of their kinetic energy on Gd, have a Grüneisen parameter of 1.93, and add 4.3 × 10⁻⁶/K to the mean coefficient. For the middle third (284 cm⁻¹, 66% on O) those are 1.42 and 2.8, and for the highest (464 cm⁻¹, 97% on O) 1.54 and 2.4. In our test, a finer set of wavevectors typically moved such a parameter by under 0.1, but by up to 0.4, and a frequency by up to 6%. No mode at these wavevectors has a negative Grüneisen parameter.", "Zero-point motion changes the static crystal's volume by +0.68%, and warming to 300 K by a further +0.52%, which makes 11.33 Å³ per atom. That takes the bulk modulus from the static crystal's 179.9 GPa to 172.6. The heat capacity at 300 K is 20.7 J/(K·mol of atoms) at constant volume, and 21.0 at constant pressure.", "The calculated modes' frequencies follow, in cm⁻¹ at the volume of 0 K, with each one's Grüneisen parameter under an even pressure in brackets. At q = (1/2, 1/2, 0): 4 × 66 (2.93), 4 × 88 (1.57), 4 × 110 (1.42), 4 × 189 (1.88), 4 × 212 (1.86), 4 × 225 (1.57), 4 × 241 (0.89), 4 × 284 (1.22), 4 × 309 (1.69), 4 × 360 (1.78), 4 × 394 (1.82), 4 × 433 (1.87), 4 × 446 (1.59), 4 × 497 (0.87), 4 × 552 (1.46). Here q is in the reciprocal axes of the conventional cell.", "In DFT the crystal is stable at the wavevectors that were calculated, near the volume that zero-point motion gives it, and hasn't been tested elsewhere. It is stable throughout the zone in the learned potential PET-OMat, on a structure that the potential relaxed and DFT didn't. Left out are defects, melting and other changes of phase, and any anharmonicity beyond the modes' shift with strain. The spins keep their order at 0 K, so what its loss does to the volume, which makes Invar and other magnets shrink, is left out too."], "on_the_method": {"caveats": ["The wavevectors were chosen by the learned potential PET-OMat, which gives 8.7 × 10⁻⁶/K for the mean coefficient, on a structure that the potential relaxed and DFT didn't. In our tests such a set typically missed a denser one's mean coefficient by 1%, and one time in ten by 4%.", "For the middle third (284 cm⁻¹, 66% on O) those are 1.42 and 2.8, and for the highest (464 cm⁻¹, 97% on O) 1.54 and 2.4. In our test, a finer set of wavevectors typically moved such a parameter by under 0.1, but by up to 0.4, and a frequency by up to 6%."]}}, "run_times": {"this_calculation": ["PBEsol single point (20 atoms, 36 k-points, spin-polarised): 26 s on 4 vCPUs (AMD EPYC).", "PBEsol single point, 70 runs (spin-polarised): from 39 s (20 atoms, 240 k-points) to 22 min (40 atoms, 128 k-points) on 16 vCPUs, summing to 5.0 h.", "PBEsol relaxation (20 atoms, 90 k-points, spin-polarised, 11 steps): 2.9 min on 16 vCPUs (AMD EPYC).", "The learned potential PET-OMat, relaxation, and quasi-harmonic phonons in supercells (20-atom unit cell): 85 s on 4 vCPUs (Intel Xeon).", "Together these used 81 vCPU-hours."]}}